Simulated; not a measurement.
{"formula": "C3H5F6FeN4O3P", "space_group": "P-1", "property": "Bader charges", "method": {"name": "r²SCAN+rVV10, with Bader's analysis of the density", "program": "our DFT code", "known_error": "In our tests on over 100 crystals, our DFT code's and VASP's mean charges of an element differed by 0.01 e in the median, and by about 0.3 e at most, in perchlorates, where our DFT code's match a calculation with all the electrons."}, "notes": ["Sites are numbered by element in the order of the structure's list, and are given only where an element's atoms differ by 0.05 e or more.", "A Bader charge is not an oxidation state: in a salt it's usually smaller, and in an alloy it also counts how the atoms share the space.", "Our own script averages the atoms' charges, and gives any maximum of the density on a bond between two like atoms of a non-metal or metalloid to those atoms.", "The remaining notes are on the crystal's structure and ground state.", "In a crystal of molecules, the gap in r²SCAN+rVV10 was typically 35 to 45% narrower than by G₀W₀ in our tests."], "values": {"mean_charges_e": {"Fe": 1.23, "C": 0.39, "P": 4.0, "O": -0.34, "N": -0.19, "H": 0.07, "F": -0.83}, "charges_of_unlike_sites_e": {"C1": 1.03, "C2": 0.14, "C3": -0.02, "N1": 0.2, "N2": 0.23, "N3": -1.41, "N4": 0.21, "H1": 0.09, "H2": 0.05, "H3": 0.06, "H4": 0.1, "H5": 0.06}, "mean_basin_volumes_Å3": {"Fe": 11.0, "C": 9.1, "P": 2.2, "O": 15.6, "N": 13.8, "H": 6.1, "F": 14.5}}, "structure": {"cell": {"a": 7.257, "b": 7.366, "c": 11.902, "alpha": 73.33, "beta": 88.37, "gamma": 61.12}, "sites": [["Fe", "2i", 0.2123, 0.4957, 0.7184], ["C", "2i", 0.3024, 0.3022, 0.9885], ["C", "2i", 0.3609, 0.2199, 0.1149], ["C", "2i", 0.4626, 0.3345, 0.1554], ["P", "1a", 0, 0, 0], ["P", "1f", 0.5, 0, 0.5], ["O", "2i", 0.0222, 0.3224, 0.6137], ["O", "2i", 0.0382, 0.0497, 0.3524], ["O", "2i", 0.4074, 0.596, 0.376], ["N", "2i", 0.0606, 0.7652, 0.6856], ["N", "2i", 0.0968, 0.3839, 0.6653], ["N", "2i", 0.2613, 0.3728, 0.8874], ["N", "2i", 0.4471, 0.4319, 0.6713], ["H", "2i", 0.2173, 0.2422, 0.1553], ["H", "2i", 0.3513, 0.5086, 0.1345], ["H", "2i", 0.3963, 0.6886, 0.8872], ["H", "2i", 0.4698, 0.0442, 0.138], ["H", "2i", 0.5083, 0.2618, 0.2506], ["F", "2i", 0.0171, 0.1185, 0.8661], ["F", "2i", 0.0588, 0.7827, 0.9652], ["F", "2i", 0.2498, 0.9081, 0.037], ["F", "2i", 0.2971, 0.2383, 0.4384], ["F", "2i", 0.3432, 0.9048, 0.5482], ["F", "2i", 0.5006, 0.9384, 0.3799]], "relaxed_in": "r²SCAN+rVV10", "starting_structure": "a measured one from the Crystallography Open Database"}, "ground_state": {"method": "r²SCAN+rVV10", "program": "our DFT code", "energy_above_hull_meV_per_atom": 424, "magnetic_order": "none"}, "notes_on_the_results": {"notes": ["The remaining notes are on the crystal's structure and ground state.", "Its volume ends 8% smaller than in the measured structure from which it began. The calculation leaves out thermal and zero-point expansion."]}, "run_times": {"this_property": ["Our DFT code, r²SCAN+rVV10 single point with Bader charges (46 atoms, 75 k-points): 72 s on 16 vCPUs (Intel Xeon)."]}}